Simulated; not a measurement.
{"property": "XPS core-level shifts at a defect", "host": "wurtzite AlN", "formula": "AlN", "space_group": "P6_3mc", "defect": "P on a site of N", "symbol": "P_N(0)", "charge": 0, "series": ["Core-level shifts of P in wurtzite AlN", "Core-level shifts of the host's atoms around a guest on a site of N in wurtzite AlN"], "method": "Every value is calculated by DFT, and not measured, in the plane-wave PAW program VASP 6.6.1. The cell has 160 sites, on a lattice from r²SCAN in our DFT code, with one mean-value k-point, a cutoff of 410 eV and the PAW files Al_GW, N and P_GW. The start is the lowest state of this charge in an earlier search of many sites, shapes and spins, in r²SCAN and HSE06. Its relaxation is in the meta-GGA r²SCAN, as a closed shell. That state's bonds, charges and core levels are used to choose at most three atoms, within 5.5 Å of the defect. On that structure, r²SCAN, the screened hybrid HSE06 and the GGA PBEsol give each one's binding energy as the difference of two total energies (ΔSCF), without and with a whole core hole. Its electron leaves the cell, the valence electrons relax, and the atoms and the other core electrons are held. The hole has no spin, and there is no spin–orbit coupling. Such an energy holds a constant of the PAW file, so only its shift is given, from a reference in the same supercell. Our own code aligns each cell with the perfect one by its far atoms' core levels, and takes out the potential of a charged defect's images, as Kumagai and Oba's point charges (Phys. Rev. B 89, 195205) in the crystal's calculated static permittivity. Bader charges are from critic2, with the smooth valence density summed in the whole density's basins, so they can differ from all-electron ones. The warm-ups start from neutral atoms' density, which in a charged cell draws a harmless warning from VASP's mixer (BRMIX).", "definitions": "A positive shift is to a higher binding energy. It's that between two peaks of one sample, with one Fermi level, in the limit of few defects. A defect that moves the Fermi level also moves all the peaks together, which isn't counted. A charged defect's own potential is counted, with no screening by free carriers or by a nearby defect of the other sign. The initial-state part is from the Kohn–Sham core level in the ground state, and the screening part is the rest, which is negative where the electrons screen the hole better than at the reference. The final state is the one that an SCF with a closed shell reached, and there are no satellites, widths or intensities. Few atoms lie beside a dilute defect, so a shift doesn't show that its peak could be seen. A small v is a vacancy.", "lab_check": "This method missed its lab check, whose mark was a mean miss of 25%. On 36 shifts of a host's atom with one or two known bonds changed, r²SCAN's mean miss was 0.63 eV, or 56% of the measured shifts' mean size (59% in HSE06 and 52% in PBEsol). Of the 34 that were measured at 0.3 eV or more, it gave 33 the right sign and 1 almost no shift, but it gave the smaller shift of Si–H in silicon the wrong sign. All are lines of O, C, Si, Ge or As, so no metal's line was checked, and none was measured at a lone defect in a bulk crystal. They are of the same bond at a surface, at an interface or in a film, where its strain, screening and charge differ. Our shift was too large in 13 of the 14 where our defect was charged (mostly O–H), and too small in 15 of the 22 where it was neutral. On 6 shifts between two forms of a guest, mostly in heavily doped or implanted samples, r²SCAN's mean miss was 2.55 eV (89%), with every sign right. Most of that miss is from two shifts in SiO₂ between forms of opposite charge, which it made about 2.5 times too large.", "known_error": "In our tests in r²SCAN, a cell about twice as large moved 35 shifts at 16 charged defects by a mean 0.02 eV (1.5% of their mean size) and at most 0.08, and 12 shifts at 6 neutral ones by a mean 0.04 eV (6%) and at most 0.15, at a deep defect in silicon. A cutoff of 600 eV with harder PAW files for the light elements moved 20 shifts by a mean 0.01 eV (0.7%). Like atoms' core levels in the perfect cells differ by up to 0.04 eV, and mostly by under 0.01, so a shift of under 0.1 eV means little. Searching 47 defects again, with three times the random moves, found a state that was over 0.1 eV lower at 5 of their 154 stable charges (3%), all in oxides.", "notes": ["In our tests on a few gas molecules, the frozen core of this PAW file for P made P 2p shifts about 8% larger than all-electron ΔSCF's in PySCF.", "In our tests on a few gas molecules, the frozen core of this PAW file for Al put two Al 2p shifts a mean 0.15 eV (12%) off all-electron ΔSCF's in PySCF."], "lines": [{"line": "P 2p", "atom": "P1", "which": "the defect's own P", "neighbours_in_r²SCAN": "4 Al at 2.18 to 2.22 Å", "Bader_charge_in_r²SCAN_e": -2.26, "against": "the line of P_Al(+2) in the same crystal", "shift_eV": {"r²SCAN": -7.6, "HSE06": -7.66, "PBEsol": -7.08}, "agreement_between_methods": "The three methods agree on the sign. They span 0.58 eV, or 8% of their mean size.", "parts_in_r²SCAN_eV": {"initial_state": -7.31, "screening": -0.29}, "alignment_and_images_included_in_r²SCAN_eV": -0.77, "reference_sites_in_r²SCAN": [{"neighbours": "4 N at 1.69 to 1.70 Å", "Bader_charge_e": 3.3}]}, {"line": "Al 2p", "atom": "Al2", "which": "the Al whose bonds the defect changes most, or one of several such, which is on or near a site of its own, 2.2 Å from the nearest part of the defect", "neighbours_in_r²SCAN": "3 N at 1.87 to 1.88 Å and 1 P at 2.18 Å", "Bader_charge_in_r²SCAN_e": 2.35, "against": "the line of Al in the perfect crystal", "shift_eV": {"r²SCAN": -0.5, "HSE06": -0.48, "PBEsol": -0.46}, "agreement_between_methods": "The three methods agree on the sign. They span 0.04 eV, or 8% of their mean size.", "parts_in_r²SCAN_eV": {"initial_state": -0.28, "screening": -0.22}, "alignment_and_images_included_in_r²SCAN_eV": 0.06, "reference_sites_in_r²SCAN": [{"neighbours": "4 N at 1.89 to 1.90 Å", "Bader_charge_e": 2.4}]}, {"line": "N 1s", "atom": "N17", "which": "of the N at and around the defect, the one with the largest initial-state shift, which is on or near a site of its own, 4.9 Å from the nearest part of the defect", "neighbours_in_r²SCAN": "4 Al at 1.90 to 1.91 Å", "Bader_charge_in_r²SCAN_e": -2.41, "against": "the line of N in the perfect crystal", "shift_eV": {"r²SCAN": 0.16, "HSE06": 0.16, "PBEsol": 0.16}, "agreement_between_methods": "The three methods agree on the sign. They span 0.00 eV, or 0% of their mean size.", "parts_in_r²SCAN_eV": {"initial_state": 0.23, "screening": -0.07}, "alignment_and_images_included_in_r²SCAN_eV": 0.06, "reference_sites_in_r²SCAN": [{"neighbours": "4 Al at 1.89 to 1.90 Å", "Bader_charge_e": -2.4}]}], "structure_in_r²SCAN": {"shape": "One P lies on a 4-fold site of N, with 4 Al at 2.18 to 2.22 Å.", "largest_force_eV_per_Å": 0.03, "triplet_above_the_closed_shell_at_this_structure_and_k_point_eV": 5.22, "nearest_and_most_shifted_atoms": {"columns": "atom, x, y and z (Å from the defect's middle), Bader charge (e), and initial-state shift (eV; Al 2p, N 1s and P 2p) from its own site in the perfect crystal, or for one of the defect's own atoms from its reference", "rows": ["P1 0.000 0.000 0.000 -2.26 -7.31", "Al2 -1.776 1.033 0.727 +2.35 -0.28", "Al3 1.778 1.032 0.725 +2.35 -0.27", "Al4 0.001 -2.058 0.723 +2.35 -0.26", "Al5 0.001 0.003 -2.216 +2.36 -0.12", "Al6 0.000 0.002 3.058 +2.40 +0.30", "N7 0.002 -1.846 -2.555 -2.40 -0.11", "N8 -1.598 0.927 -2.556 -2.40 -0.12", "N9 1.600 0.928 -2.556 -2.40 -0.12", "N10 -3.180 0.016 0.030 -2.40 -0.04", "N11 3.182 0.013 0.030 -2.40 -0.04", "N12 0.001 -1.853 2.592 -2.40 -0.01", "N13 1.604 0.930 2.594 -2.40 -0.01", "N14 -1.584 -2.768 0.029 -2.40 -0.03", "N15 -1.602 0.932 2.595 -2.40 -0.01", "N16 1.586 -2.769 0.028 -2.40 -0.02", "N17 0.002 0.003 -4.941 -2.41 +0.23"]}, "references": {"P_Al(+2)": "One P lies on a 4-fold site of Al, with 4 N at 1.69 to 1.70 Å."}, "primitive_cell_Å": ["3.1071 0.0000 0.0000", "-1.5536 2.6908 0.0000", "0.0000 0.0000 4.9789"], "supercell_matrix": [[-4, 0, 0], [1, -2, 2], [2, 5, 0]], "nearest_image_Å": 12.4}, "run_times": ["r²SCAN relaxation in VASP, with core levels and a triplet's single point, 2 runs (160 atoms): 303 to 473 s each on 16 vCPUs (AMD EPYC).", "r²SCAN relaxation of the perfect cell in VASP, with core levels (160 atoms): 205 s on 16 vCPUs (AMD EPYC).", "r²SCAN single point in VASP, and its Bader charges in critic2, 3 runs (160 atoms): 150 to 245 s each on 16 vCPUs (AMD EPYC, Intel Xeon).", "r²SCAN single points without a core hole and with each, in VASP, from a semilocal warm-up, 4 runs (160 atoms): 252 to 414 s each on 16 vCPUs (AMD EPYC, Intel Xeon).", "HSE06 single point without a core hole, in VASP, from a semilocal warm-up, 3 runs (160 atoms): 440 to 671 s each on 16 vCPUs (AMD EPYC, Intel Xeon).", "HSE06 single point with a core hole, in VASP, from a semilocal warm-up, 6 runs (160 atoms): 331 to 673 s each on 16 vCPUs (AMD EPYC, Intel Xeon).", "PBEsol single points without a core hole and with each, in VASP, from a semilocal warm-up, 4 runs (160 atoms): 89 to 192 s each on 16 vCPUs (AMD EPYC, Intel Xeon).", "PBEsol single point without a core hole, in VASP, from a semilocal warm-up (160 atoms): 59 s on 16 vCPUs (Intel Xeon)."]}